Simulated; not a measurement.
{"formula": "Tl3US4", "space_group": "Cmmm", "property": "magnetic ground state among collinear orders", "method": {"name": "r²SCAN+rVV10", "program": "dft", "known_error": "On compounds of Ce, Yb and the actinides in our tests, it told rightly whether a magnet has a net moment or is an antiferromagnet in 29 of 41, and gave moments to 30 of 43 that have no magnetic order. Its competing phases and elements may have used any of our builds. Put on one zero, their energies agreed within 0.13 meV per atom in nine of ten, but about one magnetic run in fifty ended in another state."}, "notes": ["The moments are spins alone, and a site's is that within a sphere whose radius is about 0.4 of its atom's shortest bond.", "A label such as S2 counts that element's sites, in the structure's order.", "The values with spin–orbit coupling rest on a further run, with no atom moved and the spins started along c. All the others leave it out. A small change in an actinide's spin doesn't show that the coupling matters little.", "A partly filled 5f shell has several states in r²SCAN, and a calculation can end in one that is up to 0.1 eV per atom above the lowest, with another gap and another ranking of the magnetic orders.", "The moments on uranium are the spins alone, without the orbital moment, which opposes the spin and is usually as large or larger. The real moments on uranium, and their order, may be quite different, or they may vanish.", "r²SCAN puts the filled 5f levels of uranium too high and the empty ones too low, so the real gap may be much wider than r²SCAN's.", "The ground state's two gaps alone don't show whether spin–orbit coupling has inverted the bands.", "With spin–orbit coupling a gap in r²SCAN+rVV10 is usually too narrow, unless the bands are inverted, so it needn't be nearer the real one than the gap without."], "caution": "Some of these results are doubtful; see the notes after them.", "structure": {"cell": {"a": 8.865, "b": 12.27, "c": 4.092}, "sites": [["Tl", "2a", 0, 0, 0], ["Tl", "4f", 0.25, 0.25, 0.5], ["U", "2b", 0.5, 0, 0], ["S", "4h", 0.2973, 0, 0.5], ["S", "4i", 0, 0.2943, 0]], "relaxed_in": "r²SCAN+rVV10", "starting_structure": "a calculated one from the Alexandria database"}, "values": {"magnetic_order": "antiferromagnetic", "kind_of_order_is_decided_in_this_method": true, "net_moment_μB_per_formula_unit": 0.0, "site_moments_μB": {"U": [1.22, -1.22], "S2": [0.08, -0.08]}, "with_spin_orbit": {"sizes_of_spin_moments_μB": {"U": 1.11}}, "without_it_on_the_same_k_points": {"sizes_of_spin_moments_μB": {"U": 1.22}}, "list_of_orders": [{"order": "the ground state's order (spins opposed in all of the U–U pairs at 4.10 Å and all at 7.57 Å)", "energy_meV_per_magnetic_atom": -10.2}, {"order": "spins opposed in all of the U–U pairs at 4.10 Å and none at 7.57 Å", "energy_meV_per_magnetic_atom": -10.1}, {"order": "spins opposed in all of the U–U pairs at 4.10 Å and half at 7.57 Å", "energy_meV_per_magnetic_atom": -10.0}, {"order": "spins opposed in none of the U–U pairs at 4.10 Å and all at 7.57 Å", "energy_meV_per_magnetic_atom": -2.1}, {"order": "parallel spins", "energy_meV_per_magnetic_atom": 0}]}, "ground_state": {"method": "r²SCAN+rVV10", "program": "dft", "energy_above_hull_meV_per_atom": 32}, "notes_on_the_results": {"notes": ["By their coarse meshes of k-points, the list's energies can be several meV off.", "Another structure of this formula, one built by analogy with a form of Na₃US₄, in space group P2/c, lies 26 meV per atom below the crystal.", "Spins are opposed in all of the U–U pairs at 4.09 Å.", "This is the lowest state found from seven collinear starts. The list's distances and energies, per U, are from rougher runs with fewer k-points, on the structure relaxed from parallel spins. With the two compared states relaxed and with the full k-points, this state lies 9.5 meV per U below parallel spins. The list leaves out further states, from −1.8 up. In the list, the states at −2.1 and 0 are metals."]}}